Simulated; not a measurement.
{"formula": "Ba2Sr5", "space_group": "C2/m", "property": "Bader charges", "method": {"name": "r²SCAN, with Bader's analysis of the density", "program": "our DFT code", "known_error": "In our tests on over 100 crystals, our DFT code's and VASP's mean charges of an element differed by 0.01 e in the median, and by about 0.3 e at most, in perchlorates, where our DFT code's match a calculation with all the electrons."}, "notes": ["Sites are numbered by element in the order of the structure's list, and are given only where an element's atoms differ by 0.05 e or more.", "A Bader charge is not an oxidation state: in a salt it's usually smaller, and in an alloy it also counts how the atoms share the space.", "Our own script averages the atoms' charges, and gives any maximum of the density on a bond between two like atoms of a non-metal or metalloid to those atoms.", "Electrons between the atoms, as in an electride, count as an atom's unless the density has a maximum there."], "caution": "The crystal's structure or ground state is in some doubt; see the notes after the results.", "structure": {"cell": {"a": 15.392, "b": 4.909, "c": 10.91, "beta": 97.94}, "sites": [["Ba", "4i", 0.428, 0, 0.2839], ["Sr", "2a", 0, 0, 0], ["Sr", "4i", 0.1455, 0, 0.4273], ["Sr", "4i", 0.2894, 0, 0.8596]], "relaxed_in": "r²SCAN", "starting_structure": "a calculated one from the Alexandria database"}, "values": {"mean_charges_e": {"Ba": 0.38, "Sr": -0.15}, "charges_of_unlike_sites_e": {"Sr1": -0.3, "Sr2": -0.22, "Sr3": -0.01}, "mean_basin_volumes_Å3": {"Ba": 52.9, "Sr": 60.5}}, "ground_state": {"method": "r²SCAN", "program": "our DFT code", "energy_above_hull_meV_per_atom": 29, "magnetic_order": "none", "kind_of_order_is_decided_in_this_method": false}, "notes_on_the_results": {"notes": ["The remaining notes are on the crystal's structure and ground state.", "The crystal's relaxation moved far from the starting structure.", "A rougher run with a net moment of 1 μB held in the primitive cell lay 29 meV per atom lower, so a state with moments probably lies lower."]}, "run_times": {"this_property": ["Our DFT code, r²SCAN single point with Bader charges (7 atoms, 225 k-points): 10 s on 16 vCPUs (AMD EPYC)."]}}